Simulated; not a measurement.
{"formula": "CuNiTeO6", "space_group": "P4_2nm", "property": "relaxed structure and formation energy", "method": {"name": "r²SCAN+U (U = 2.4 eV on Ni)", "program": "dft", "known_error": "On oxides and halides with a U in our tests, it missed measured formation enthalpies by 0.03 eV per atom and volumes by 1% on average. Its competing phases and elements may have used any of our builds. Put on one zero, their energies agreed within 0.13 meV per atom in nine of ten, but about one magnetic run in fifty ended in another state."}, "notes": ["A learned potential took the relaxation's first steps, and DFT finished it. No distortion of lower symmetry was looked for, except any that an order of spins or orbitals brings, so the crystal may be unstable against one.", "The values with spin–orbit coupling rest on a further run, with no atom moved and the spins started along c. All the others leave it out.", "The hull is built from a list of measured and predicted phases of these elements, in the same method. Most of those were relaxed by a learned potential and then loosely by DFT, which in a few left the potential's cell as it was.", "The energies of the metals with a U, and of O₂, F₂ and Cl₂, each have a shift that is fitted to measured formation enthalpies.", "A label such as O1 counts that element's sites, in the structure's order.", "The formation energy is relative to fcc Cu, Ni's fitted energy, trigonal Te and O₂'s fitted energy.", "Our list of phases has no other structure of this formula, so none was compared.", "r²SCAN binds monovalent Cu in oxides too weakly against divalent Cu and the metal, by about 0.1 eV for each Cu atom in our test against measurement. So it makes Cu₂O unstable against CuO and Cu, though the real one is stable.", "Its gap is called direct or indirect in the zone of the magnetic cell, which is twice as large as the crystal's primitive cell and folds its bands.", "r²SCAN+U can choose the wrong magnetic order, or give one to a crystal that really has none."], "caution": "Some of these results are doubtful; see the notes after them.", "values": {"formation_energy_eV_per_atom": -0.942, "energy_above_hull_meV_per_atom": 66, "band_gap_eV": 0.22, "gap_is_direct": false, "least_direct_gap_eV": 0.3, "density_g_per_cm3": 6.27, "volume_Å3_per_atom": 10.18, "magnetic_order": "antiferromagnetic", "kind_of_order_is_decided_in_this_method": true, "net_moment_μB_per_formula_unit": 0.0, "formation_energy_with_spin_orbit_eV_per_atom": -0.935, "band_gap_with_spin_orbit_eV": 0.22, "dimensions_of_bonding": 3, "is_polar": true, "nearest_neighbours_Å": {"Te–O": 1.91, "Ni–O": 1.92, "Cu–O": 1.94}, "neighbours": {"Cu": "6 O (2 at 1.94, 2 at 1.96 and 2 at 1.98 Å) [CuO₆ octahedron, angles 79 to 101°]", "Ni": "6 O (2 at 1.92, 2 at 1.93 and 2 at 1.97 Å) [NiO₆ octahedron, angles 79 to 100°]", "Te": "6 O (2 at 1.91, 2 at 1.94 and 2 at 1.95 Å) [TeO₆ octahedron, angles 78 to 101°]", "O1": "1 Te at 1.91 Å, 1 Cu at 1.94 Å and 1 Ni at 1.97 Å", "O2": "1 Ni at 1.92 Å, 1 Te at 1.94 Å and 1 Cu at 1.98 Å", "O3": "1 Ni at 1.93 Å, 1 Te at 1.95 Å and 1 Cu at 1.96 Å"}, "shortest_distances_of_other_pairs_Å": {"Cu–Ni": 2.97}, "lowest_mixture_of_other_formulas": [{"formula": "NiTeO4", "space_group": "P2_1/c", "share_of_atoms": 0.667, "formation_energy_eV_per_atom": -1.219, "structure_is_from": "the Materials Project"}, {"formula": "Cu3O4", "space_group": "P2_1/c", "share_of_atoms": 0.259, "formation_energy_eV_per_atom": -0.753, "structure_is_by_analogy": true}, {"formula": "O2", "share_of_atoms": 0.074}], "energy_above_that_mixture_meV_per_atom": 66}, "structure": {"cell": {"a": 4.536, "c": 8.908}, "sites": [["Cu", "2a", 0, 0, 0], ["Ni", "2a", 0, 0, 0.3337], ["Te", "2a", 0, 0, 0.6693], ["O", "4c", 0.1929, 0.1929, 0.8329], ["O", "4c", 0.1912, 0.1912, 0.5002], ["O", "4c", 0.1953, 0.1953, 0.1695]], "relaxed_in": "r²SCAN+U (U = 2.4 eV on Ni)", "before_relaxation": {"source": "a calculated one from the Alexandria database", "space_group": "P4_2nm", "cell": {"a": 4.606, "c": 9.116}, "sites": [["Cu", "2a", 0, 0, 0], ["Ni", "2a", 0, 0, 0.3332], ["Te", "2a", 0, 0, 0.6655], ["O", "4c", 0.1889, 0.1889, 0.8329], ["O", "4c", 0.1932, 0.1932, 0.5028], ["O", "4c", 0.1962, 0.1962, 0.1648]]}}, "notes_on_the_results": {"notes": ["Through its 6 O, Cu shares edges with 1 Ni and 1 Te, and corners with 4 Ni and 4 Te. Through its 6 O, Ni shares edges with 1 Cu and 1 Te, and corners with 4 Cu and 4 Te. Through its 6 O, Te shares edges with 1 Cu and 1 Ni, and corners with 4 Cu and 4 Ni.", "Occupations of the d shells' natural orbitals, out of 1 for each spin, with U = 2.4 eV on Ni: Ni, majority 1.00, 0.99 × 2, 0.94, 0.71 and minority 1.00, 0.99, 0.98, 0.28, 0.22.", "The electrons with a U may settle in several states, and this is the lowest that a search found in this cell.", "Spin–orbit coupling changes the gap by at most a third, and on average narrows the direct gaps by under a third of the least one, so the bands are taken not to be inverted by it. Its band edges weren't searched for again with spin–orbit coupling, so its gap with that may be too wide.", "The crystal has moments on Cu, which has no U, and in our tests on such compounds so narrow a gap in r²SCAN+U was typically a seventh of HSE06's."]}, "run_times": {"relaxation_and_ground_state": ["The learned potential PET-OMat, first guess at the structure, which DFT may not use (18 atoms): 13 s on 4 vCPUs (AMD EPYC).", "r²SCAN+U single point, 10 runs: from 23 s (18 atoms, 150 k-points, light settings) to 48 s (18 atoms, 150 k-points, spin-polarised, light settings) on 4 vCPUs (AMD EPYC), summing to 6.0 min.", "r²SCAN+U single point, 17 runs (spin-polarised): from 14 s (18 atoms, 150 k-points, light settings) to 56 s (36 atoms, 243 k-points) on 16 vCPUs (AMD EPYC), summing to 8.0 min.", "r²SCAN+U search for the lowest filling of the orbitals, 3 runs (spin-polarised, light settings): from 39 s to 84 s (both of those: 18 atoms, 18 k-points) on 4 vCPUs (AMD EPYC), summing to 3.0 min.", "r²SCAN+U relaxation, 7 runs: from 20 s (18 atoms, 192 k-points, 6 steps) to 81 s (36 atoms, 147 k-points, spin-polarised, 6 steps) on 16 vCPUs (AMD EPYC), summing to 5.1 min.", "r²SCAN+U single point with band energies, 3 runs (36 atoms, spin-polarised): from 28 s (32 k-points, bands at 8 k-points) to 84 s (243 k-points, bands at 39 k-points) on 16 vCPUs (AMD EPYC), summing to 3.0 min.", "r²SCAN+U+SOC single point with band energies (36 atoms, 32 k-points, bands at 8 k-points): 4.2 min on 16 vCPUs (AMD EPYC).", "Together these used 6.0 vCPU-hours."]}}